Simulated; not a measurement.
{"material": "amorphous SiO₂/largely crystalline HfO₂ with an oxide layer of 50% La and 50% Mg", "family": "dipole layers between amorphous silica and largely crystalline hafnia", "design": {"dopant": "La", "codopant": "Mg", "share": 50}, "added_cations_1e14_per_cm2": {"La": 3.63, "Mg": 3.63}, "method": "Learned potentials made this structure. NEP89 quenched the two films, and PET-MAD relaxed them, and then, with every mass set to 25 u, melted the middle of the stack at 5000 K, held it at 3200 K for 4.5 ps, cooled it to 1400 K in 9 ps and then to 100 K, and relaxed it. r²SCAN at 500 eV (PAW, Γ point, dipole correction) then relaxed it for up to 12 steps, towards 0.12 eV/Å. Atoms tagged 0 stayed where the potentials put them, and those tagged 2 moved as one body. The undoped stacks' and crystalline oxides' values were calculated beforehand in the DFT code, with the same PAW files. A threshold shift is the vacuum step of a blank, which is the same stack with a layer of HfO₂, less this stack's.", "check_against_measurements": "This method missed its check: for six elements, differences between mean shifts were 0.32 V off, where 0.25 was allowed and predicting no change gives 0.44. That supports a large change's direction, and not its size. The other quantities are unchecked.", "limits": "There is no silicon channel, gate metal or fixed charge, and the layer was put at the interface by hand. The potentials have no explicit long-range electrostatics. PET-MAD's energies favour large dipoles more than r²SCAN's do, so it probably exaggerates differences between layers. The slab's free faces can set its gap. The melt's height is fixed by an assumed volume for each oxide, which the added thickness mostly repeats.", "note": "This is one small glass. Its step scatters from glass to glass by 0.6 to 1.2 V, depending on the layer, so only the mean of many is a prediction. A state's shares are as the DFT code divides it among the atoms, and another division would give other shares.", "zero_of_the_shifts": "The blank only adds HfO₂ to HfO₂, which should shift nothing, yet its vacuum step lies 0.26 ± 0.05 V from that of the stack with no layer, for an unknown cause. So the zero of these shifts is unsure by about that much, and those from the blank were mostly more negative than the measured ones.", "threshold_shift_of_all_cells_V": {"mean": -0.512, "standard_error": 0.077, "cells": 128, "mean_from_the_stack_with_no_layer": -0.247}, "r2SCAN": {"vacuum_step_hafnia_less_silica_eV": -1.28, "slab_gap_eV": 4.193, "highest_filled_state_shares": {"O": 0.94, "Si": 0.03, "Hf": 0.01, "Mg": 0.01, "La": 0.01}, "lowest_empty_state_shares": {"O": 0.39, "Si": 0.0, "Hf": 0.61, "Mg": 0.0, "La": 0.0}, "threshold_shift_V": -0.41, "largest_force_left_eV_per_angstrom": 0.055, "dopants": {"La": {"effective_coordination_number": 4.98, "oxygen_bond_angstrom": 2.429, "share_of_its_oxygens_on_Si": 0.58, "share_of_its_oxygens_on_Hf": 0.47}, "Mg": {"effective_coordination_number": 4.14, "oxygen_bond_angstrom": 2.011, "share_of_its_oxygens_on_Si": 0.62, "share_of_its_oxygens_on_Hf": 0.38}}, "Si_O_Si_bridges": 41, "oxygens_on_one_Si": 14, "O_O_bonds": 0}, "structure_from_the_learned_potentials": {"cell_angstrom": [10.5, 10.5, 29.0], "elements": "O O O O O O O O O Si O O Si Si O Si Si Si O O O O O O O Si O O O O O Si O O O O O O O O O O Si Si Si O Si O O O Si O O O Si Si O O Si Si Si O Si O Si Si O O Si O Si Si O Hf O O O O O O O Hf Hf O O O Hf Hf O Hf O O O Hf Hf O Hf O O O Hf O O O O O O Hf O O O O Hf O O Hf O Hf Hf O O O O Hf O Hf O O O O O Hf O Hf Hf O Hf Hf O Hf O Hf O O Mg O Mg O O Mg O O O O La O La La Mg La O O", "tags": "100100010010101110101101110110001101111000110010000000101110111110110000222121121221112121122211111112121211212221111122122112111222221221222122111111111111111111", "positions_angstrom": [[2.388, 2.697, 10.437], [7.977, 2.748, 6.992], [0.426, 9.484, 7.574], [5.187, 8.435, 13.019], [2.584, 2.646, 5.864], [4.185, 0.449, 6.325], [9.515, 9.741, 5.387], [1.652, 5.892, 9.944], [2.039, 4.202, 7.89], [7.746, 1.691, 8.187], [1.612, 4.744, 12.141], [6.371, 1.012, 7.73], [3.192, 1.957, 9.215], [0.568, 9.525, 5.947], [5.799, 4.274, 13.526], [5.07, 4.38, 9.356], [1.64, 6.25, 11.509], [9.56, 9.828, 8.362], [6.287, 10.317, 10.594], [1.297, 8.131, 5.45], [8.574, 6.321, 10.212], [3.999, 0.695, 9.808], [8.597, 4.931, 5.75], [8.332, 8.113, 11.99], [7.476, 2.092, 9.755], [2.065, 3.16, 12.007], [0.085, 3.268, 6.362], [7.29, 6.367, 14.168], [4.981, 4.174, 10.955], [8.351, 9.051, 7.606], [9.152, 0.88, 8.192], [5.559, 10.349, 6.983], [3.548, 3.111, 12.87], [0.267, 7.159, 11.527], [2.138, 6.81, 7.626], [0.454, 9.695, 13.625], [9.628, 8.986, 9.8], [5.922, 2.056, 12.01], [1.029, 2.197, 12.709], [9.245, 4.48, 8.334], [2.243, 1.184, 8.016], [7.773, 6.522, 7.701], [9.393, 7.717, 10.833], [4.498, 7.673, 11.718], [9.147, 3.828, 6.826], [1.614, 5.299, 5.567], [5.087, 3.404, 12.347], [8.038, 7.598, 5.364], [1.598, 0.23, 5.614], [6.657, 4.666, 8.961], [1.607, 3.85, 6.372], [4.051, 5.562, 8.884], [10.165, 6.702, 6.73], [6.602, 9.758, 5.843], [7.004, 1.254, 11.077], [1.216, 6.734, 6.291], [2.519, 8.935, 15.27], [5.587, 6.639, 11.217], [4.916, 9.877, 9.747], [2.69, 1.112, 6.447], [6.755, 4.912, 14.766], [2.989, 7.008, 12.079], [1.131, 5.802, 15.233], [4.138, 8.743, 10.549], [1.023, 8.712, 14.737], [8.066, 5.465, 8.882], [4.396, 2.998, 8.724], [7.038, 0.518, 17.801], [8.619, 6.443, 6.328], [5.19, 9.317, 8.215], [2.451, 5.576, 8.638], [8.099, 9.102, 5.994], [5.53, 3.88, 21.818], [4.06, 7.38, 23.206], [2.764, 2.133, 23.581], [5.251, 1.999, 16.072], [5.207, 9.13, 23.631], [6.842, 5.637, 19.921], [9.775, 7.686, 18.471], [8.059, 3.881, 21.628], [6.871, 3.852, 18.033], [6.646, 5.63, 22.109], [1.396, 2.133, 22.106], [1.652, 2.117, 19.955], [7.114, 7.186, 17.833], [2.729, 5.827, 15.627], [1.397, 9.132, 22.103], [0.329, 5.741, 18.385], [10.458, 2.13, 23.632], [3.074, 0.376, 19.503], [7.981, 3.972, 15.122], [2.765, 9.134, 23.578], [2.763, 5.636, 23.579], [4.06, 0.38, 23.208], [8.27, 3.86, 19.482], [5.943, 9.027, 16.213], [2.985, 3.83, 19.46], [4.183, 5.577, 19.606], [9.385, 5.6, 19.828], [4.529, 0.268, 18.041], [5.648, 9.112, 18.23], [2.81, 7.382, 21.621], [10.435, 5.954, 16.372], [5.205, 5.629, 23.631], [1.782, 0.451, 17.904], [8.014, 5.633, 23.585], [9.396, 2.159, 19.623], [5.567, 2.152, 18.063], [0.28, 3.882, 21.819], [7.144, 9.123, 19.821], [0.281, 7.382, 21.818], [10.458, 9.132, 23.631], [9.311, 7.381, 23.211], [1.712, 3.743, 17.853], [6.875, 2.121, 19.948], [5.631, 5.543, 18.102], [9.784, 10.466, 18.493], [0.715, 9.146, 17.989], [4.059, 3.879, 23.209], [8.06, 0.381, 21.626], [0.01, 8.922, 16.057], [8.016, 2.133, 23.586], [8.061, 7.38, 21.627], [0.351, 2.045, 18.134], [1.661, 5.579, 19.953], [6.647, 2.132, 22.111], [1.659, 9.154, 19.913], [4.23, 9.046, 19.779], [7.801, 10.012, 14.58], [2.81, 0.382, 21.622], [5.532, 0.382, 21.819], [9.312, 0.38, 23.21], [0.281, 0.381, 21.815], [1.395, 5.633, 22.105], [3.122, 7.34, 19.493], [5.206, 2.13, 23.636], [6.648, 9.131, 22.108], [8.163, 0.534, 19.493], [5.534, 7.38, 21.818], [9.31, 3.881, 23.212], [8.015, 9.134, 23.584], [8.168, 7.225, 19.55], [2.807, 3.882, 21.624], [10.457, 5.632, 23.633], [9.73, 3.897, 15.945], [8.144, 0.753, 12.072], [6.451, 0.412, 15.763], [4.168, 2.162, 19.617], [10.305, 1.964, 16.216], [7.164, 6.555, 12.203], [9.693, 3.984, 17.969], [0.838, 7.11, 14.283], [1.772, 7.326, 18.002], [0.924, 4.248, 14.846], [3.276, 3.541, 15.686], [4.314, 3.893, 17.775], [4.311, 7.625, 15.184], [9.893, 1.116, 13.879], [7.198, 9.551, 12.703], [8.256, 8.041, 15.723], [4.529, 7.385, 17.843], [5.659, 5.369, 15.931]]}, "structure_after_r2SCAN": {"cell_angstrom": [10.5, 10.5, 29.0], "elements": "O O O O O O O O O Si O O Si Si O Si Si Si O O O O O O O Si O O O O O Si O O O O O O O O O O Si Si Si O Si O O O Si O O O Si Si O O Si Si Si O Si O Si Si O O Si O Si Si O Hf O O O O O O O Hf Hf O O O Hf Hf O Hf O O O Hf Hf O Hf O O O Hf O O O O O O Hf O O O O Hf O O Hf O Hf Hf O O O O Hf O Hf O O O O O Hf O Hf Hf O Hf Hf O Hf O Hf O O Mg O Mg O O Mg O O O O La O La La Mg La O O", "tags": "100100010010101110101101110110001101111000110010000000101110111110110000222121121221112121122211111112121211212221111122122112111222221221222122111111111111111111", "positions_angstrom": [[2.325, 2.713, 10.305], [7.977, 2.748, 6.992], [0.426, 9.484, 7.574], [5.17, 8.336, 12.88], [2.584, 2.646, 5.864], [4.185, 0.449, 6.325], [9.515, 9.741, 5.387], [1.65, 5.851, 9.942], [2.039, 4.202, 7.89], [7.746, 1.691, 8.187], [1.531, 4.64, 12.082], [6.371, 1.012, 7.73], [3.2, 1.958, 9.169], [0.568, 9.525, 5.947], [5.543, 3.997, 13.482], [5.062, 4.37, 9.33], [1.599, 6.171, 11.514], [9.56, 9.828, 8.362], [6.239, 10.194, 10.547], [1.297, 8.131, 5.45], [8.555, 6.297, 10.215], [3.997, 0.701, 9.797], [8.597, 4.931, 5.75], [8.303, 8.045, 11.965], [7.444, 2.044, 9.763], [1.906, 3.043, 11.867], [0.085, 3.268, 6.362], [7.134, 6.074, 13.915], [4.932, 4.093, 10.918], [8.351, 9.051, 7.606], [9.152, 0.88, 8.192], [5.559, 10.349, 6.983], [3.378, 2.876, 12.712], [0.258, 7.12, 11.458], [2.138, 6.81, 7.626], [0.468, 9.324, 13.355], [9.614, 8.987, 9.8], [5.775, 1.875, 11.908], [0.844, 2.018, 12.415], [9.245, 4.48, 8.334], [2.243, 1.184, 8.016], [7.773, 6.522, 7.701], [9.392, 7.709, 10.822], [4.46, 7.594, 11.591], [9.147, 3.828, 6.826], [1.614, 5.299, 5.567], [4.92, 3.199, 12.234], [8.038, 7.598, 5.364], [1.598, 0.23, 5.614], [6.657, 4.666, 8.961], [1.607, 3.85, 6.372], [4.051, 5.562, 8.884], [10.165, 6.702, 6.73], [6.602, 9.758, 5.843], [6.927, 1.142, 11.023], [1.216, 6.734, 6.291], [2.4, 8.517, 15.1], [5.552, 6.594, 11.029], [4.84, 9.836, 9.725], [2.69, 1.112, 6.447], [6.631, 4.632, 14.566], [2.996, 6.884, 12.06], [1.035, 5.368, 14.949], [4.018, 8.697, 10.48], [0.94, 8.3, 14.476], [8.066, 5.465, 8.882], [4.403, 2.991, 8.666], [6.848, 0.113, 17.525], [8.619, 6.443, 6.328], [5.19, 9.317, 8.215], [2.451, 5.576, 8.638], [8.099, 9.102, 5.994], [5.315, 3.435, 21.52], [3.846, 6.936, 22.907], [2.55, 1.688, 23.282], [5.065, 1.593, 15.826], [4.992, 8.685, 23.332], [6.651, 5.218, 19.635], [9.567, 7.264, 18.146], [7.845, 3.437, 21.33], [6.685, 3.432, 17.759], [6.432, 5.185, 21.81], [1.181, 1.688, 21.807], [1.44, 1.675, 19.662], [6.9, 6.818, 17.585], [2.622, 5.378, 15.359], [1.182, 8.687, 21.805], [0.123, 5.334, 18.091], [10.243, 1.685, 23.334], [2.869, -0.051, 19.213], [7.856, 3.68, 14.853], [2.551, 8.69, 23.279], [2.549, 5.191, 23.281], [3.845, -0.065, 22.91], [8.083, 3.436, 19.185], [5.751, 8.646, 15.952], [2.782, 3.41, 19.167], [3.976, 5.156, 19.35], [9.181, 5.182, 19.53], [4.34, -0.146, 17.787], [5.44, 8.678, 17.966], [2.595, 6.937, 21.322], [10.324, 5.537, 16.064], [4.99, 5.184, 23.332], [1.587, 0.017, 17.608], [7.8, 5.188, 23.286], [9.189, 1.725, 19.31], [5.373, 1.743, 17.825], [0.065, 3.438, 21.52], [6.935, 8.7, 19.55], [0.066, 6.938, 21.519], [10.244, 8.687, 23.332], [9.096, 6.937, 22.912], [1.53, 3.277, 17.557], [6.672, 1.684, 19.661], [5.444, 5.14, 17.858], [9.572, 10.015, 18.181], [0.528, 8.718, 17.692], [3.844, 3.434, 22.91], [7.846, -0.063, 21.328], [-0.133, 8.489, 15.741], [7.802, 1.689, 23.287], [7.847, 6.936, 21.328], [0.161, 1.617, 17.851], [1.446, 5.134, 19.652], [6.433, 1.687, 21.812], [1.442, 8.716, 19.614], [4.016, 8.619, 19.506], [7.697, 9.721, 14.433], [2.595, -0.063, 21.324], [5.317, -0.063, 21.52], [9.098, -0.065, 22.911], [0.067, -0.063, 21.516], [1.181, 5.188, 21.806], [2.916, 6.911, 19.201], [4.992, 1.686, 23.337], [6.433, 8.686, 21.81], [7.967, 0.098, 19.199], [5.319, 6.936, 21.519], [9.095, 3.436, 22.914], [7.801, 8.689, 23.285], [7.98, 6.81, 19.263], [2.593, 3.437, 21.326], [10.243, 5.187, 23.335], [9.592, 3.513, 15.663], [8.042, 0.626, 12.027], [6.268, 0.032, 15.537], [3.956, 1.741, 19.352], [10.136, 1.564, 15.928], [7.16, 6.445, 11.975], [9.511, 3.57, 17.681], [0.806, 6.691, 13.987], [1.572, 6.894, 17.716], [0.802, 3.815, 14.576], [3.123, 3.07, 15.415], [4.14, 3.483, 17.517], [4.185, 7.207, 14.906], [9.854, 0.734, 13.655], [7.02, 9.396, 12.58], [8.076, 7.725, 15.493], [4.32, 6.966, 17.575], [5.592, 5.096, 15.759]]}, "run_times": ["melt and quench of 2 cells with the learned potential PET-MAD, 64 runs (162 atoms): 2,331 to 4,431 s each on 4 vCPUs (AMD EPYC, Intel Xeon).", "r²SCAN relaxation, 128 runs (162 atoms): 132 to 919 s each on 16 vCPUs (AMD EPYC, Intel Xeon).", "HSE06 single point, 4 runs (162 atoms): 407 to 680 s each on 16 vCPUs (AMD EPYC, Intel Xeon)."]}